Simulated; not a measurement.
{"material": "P6₃/mmc CuS(0001) on Pm-3n Nb₃Sn(111)", "family": "joints between two conductors", "design": {"substrate": "Nb3Sn", "film": "CuS", "fit": 1}, "method": "One abrupt interface between two stoichiometric slabs in vacuum, at 0 K, with the film strained to the substrate. Indices are on the axes of each space group's standard setting. Each crystal was relaxed beforehand in r²SCAN+rVV10 in VASP. The learned potential PET-MAD ranked its faces and endings, and with D3 chose the arrangement, and but for magnetic metals and some other magnets set the film's thinning and inner displacements and each slab's far face, which DFT holds as they are. r²SCAN+rVV10 in our DFT code (PAW, 480 eV, dipole correction) relaxed up to 6 Å on each side of the interface, and the same atoms of each slab alone, for up to three pairs of endings. The values are those of the pair whose joined cell has the lowest energy in that DFT, once their unlike far faces are allowed for. The joined cells have the same atoms, and what one far face costs more than another is taken from single points of the same method, on slabs as wide as one repeat of the ending, which have those far faces, as the potential relaxed them, under the same top. A pair whose interface has other shares of the elements can't be compared in that way. It is placed by its work of separation less the cost of its two cuts, which is the potential's with the bare slabs' gain in DFT taken off, against a pair that differs from it in nothing else, and where two do, against the one that puts it further forward.", "check_against_measurements": {"summary": "The works were compared with published values for 30 pairs. The 6 pairs of solid elements, whose values rest on estimated surface energies, were 0.27 J/m² off (root mean square), but the 24 of a metal on a carbide, nitride or boride, mostly measured as liquid drops and then raised by 28% (the median by which the solid metals' calculated surface energies exceed their liquids' measured surface tensions), were 1.3 J/m² too high on average, and their differences hardly beat predicting none (1.15 against 1.26 J/m²). The work functions of 41 faces, nearly all of elements, were 0.31 eV off, and 0.11 eV too low on average. Works between other compounds, and the distance, are unchecked. About a fifth of the library was added after this comparison: most of its magnets, ordered alloys and semimetals, every crystal of over 24 atoms, and those with Pr, Nd or a noble gas.", "properties": {"work of separation": {"bar": "missed, with an error in a change of 1.18 J/m², against a bar of 0.45 and 1.44 for predicting no change", "least_change_taken_as_resolved": "1.45 J/m²"}, "contact potential": {"bar": "missed, with an error in a change of 0.41 eV, against a bar of 0.30 and 0.82 for predicting no change", "least_change_taken_as_resolved": "0.45 eV"}}}, "warnings": ["Nothing tests how far the two crystals would react in time, or whether this interface could be grown. Other faces, endings or oxygen contents can give very different values."], "caution": "Some of these results are doubtful; see the notes after them.", "substrate": {"formula": "Nb3Sn", "space_group": "Pm-3n", "lattice_lengths_A": [5.291, 5.291, 5.291], "face": "(111)", "cells_in_the_ending": 1, "outer_planes_before_relaxing": "Nb₃, Sn at 0.8 Å, Nb₃ at 1.5 Å, Sn at 2.3 Å", "on_the_relaxed_bare_face": "each element's outermost atom lies at a depth of 0.0 Å for Nb and 0.5 Å for Sn", "bare_work_function_eV": 3.74}, "film": {"formula": "CuS", "space_group": "P6_3/mmc", "lattice_lengths_A": [3.755, 3.755, 16.253], "face": "(0001)", "cells_in_the_ending": 1, "outer_planes_before_relaxing": "CuS, Cu at 2.3 Å", "on_the_relaxed_bare_face": "each element's outermost atom lies at a depth of 0.0 Å for S and 0.0 Å for Cu", "note": "The lattice lengths are the unstrained crystal's, and the bare levels the strained film's.", "bare_work_function_eV": 5.61}, "fit": "4 cells of CuS(0001) on 1 of Nb₃Sn(111), with [1-210] along [10-1], in 48.5 Å² and 80 atoms; the film is strained by −0.4% and −0.4% in the plane and +0.2% along its normal", "values": {"work_of_separation_J_per_m2": 3.29, "shortest_distance_across_A": 2.44, "contact_potential_eV": 1.87}, "standard_errors": {}, "definitions": {"work_of_separation_J_per_m2": "The energy to part the interface into two relaxed slabs, with the film still strained.", "shortest_distance_across_A": "The shortest distance between an atom of the substrate and one of the film.", "contact_potential_eV": "The film's work function less the substrate's, on the bare faces that join."}, "search": ["the learned potential PET-MAD, with D3's dispersion, relaxed 64 placings of 4 pairs of endings, and has a work of separation of 3.55 J/m² for this one", "Nb₃Sn ends, before relaxing and in one cell of its face, in Nb₃, Sn at 0.8 Å, Nb₃ at 1.5 Å, Sn at 2.3 Å", "CuS ends, before relaxing and in one cell of its face, in CuS, Cu at 2.3 Å"], "other_endings": ["in the same DFT with CuS ending in Cu, S at 0.7 Å, S at 2.8 Å, which ranks 0.50 J/m² behind: contact potential −0.02 eV and work of separation 3.40 J/m², with a bare work function of 3.72 eV for CuS and S–Nb nearest across (its joined cell's furthest atom, of S, moved 2.08 Å; less sure, for a rearranged joined cell and the start of a reaction or of mixing)", "in the same DFT with Nb₃Sn ending in Sn, Nb₃ at 0.8 Å, Sn at 1.5 Å, Nb₃ at 2.3 Å and CuS ending in Cu, S at 0.7 Å, S at 2.8 Å, which ranks 1.18 J/m² behind: contact potential −0.44 eV and work of separation 2.73 J/m², with a bare work function of 4.16 eV for Nb₃Sn, a bare work function of 3.72 eV for CuS and S–Nb nearest across (its joined cell's furthest atom, of S, moved 2.11 Å; less sure, for a rearranged joined cell)"], "bonding": "shortest distance across 2.44 Å (S–Nb, the film's atom first); contacts within 1.17 times their covalent radii and 0.7 Å of both atoms' shortest: S–Nb 18.6 per nm² at 2.44–3.07 Å, Cu–Nb 24.7 per nm² at 2.73–2.83 Å, Cu–Sn 6.2 per nm² at 2.80–2.81 Å", "structure": {"cell_A": [[7.483, 0.0, 0.0], [-3.741, 6.48, 0.0], [0.0, 0.0, 40.32]], "symbols": "Sn Nb Nb Nb Sn Nb Nb Nb Sn Nb Nb Nb Sn Nb Nb Nb Sn Nb Nb Nb Sn Nb Nb Nb Sn Nb Nb Nb Sn Nb Nb Nb Cu S S Cu Cu S Cu S S Cu Cu S Cu S S Cu Cu S Cu S S Cu Cu S Cu S S Cu Cu S Cu S S Cu Cu S Cu S S Cu Cu S Cu S S Cu Cu S", "substrate_atoms": 32, "positions_from_the_learned_potential_A": [[-0.0, 4.33, 6.59], [2.94, 4.94, 7.49], [1.74, 0.08, 7.49], [6.55, 1.47, 7.49], [3.74, 2.16, 8.07], [1.03, 5.91, 8.83], [-1.89, 4.41, 8.84], [0.87, 2.64, 8.83], [0.0, 0.0, 9.78], [2.82, 0.54, 10.35], [5.61, 2.18, 10.35], [2.79, 3.77, 10.36], [0.0, 4.32, 11.15], [0.94, 1.62, 11.93], [5.61, -0.0, 11.93], [-2.81, 4.86, 11.93], [3.74, 2.16, 12.69], [-0.93, 2.67, 13.43], [1.89, 4.33, 13.43], [-0.96, 5.95, 13.43], [3.74, 6.48, 14.22], [4.68, 3.81, 14.96], [1.84, 2.14, 14.96], [4.7, 0.53, 14.96], [-0.0, 4.32, 15.63], [2.76, 4.88, 16.53], [-1.87, 6.44, 16.54], [-0.9, 1.64, 16.54], [3.74, 2.16, 17.16], [0.7, 5.9, 17.98], [-1.72, 4.14, 17.98], [1.02, 2.92, 17.98], [3.75, 6.43, 33.73], [1.88, 5.35, 33.53], [1.87, 5.36, 31.34], [3.74, 4.28, 30.65], [3.75, 6.46, 28.34], [3.75, 4.3, 28.34], [3.75, 4.3, 26.01], [1.88, 5.38, 25.31], [1.89, 5.32, 23.18], [3.75, 6.46, 22.9], [3.21, 3.98, 19.2], [3.73, 6.47, 18.25], [1.88, 3.19, 33.73], [0.01, 2.11, 33.53], [-0.0, 2.12, 31.34], [1.87, 1.04, 30.65], [1.88, 3.22, 28.34], [1.88, 1.06, 28.34], [1.88, 1.06, 26.01], [0.01, 2.14, 25.31], [-0.05, 2.15, 23.18], [1.86, 3.17, 22.56], [2.48, 0.83, 19.2], [1.66, 2.7, 20.31], [0.01, 6.43, 33.73], [-1.86, 5.35, 33.53], [-1.87, 5.36, 31.34], [-0.0, 4.28, 30.65], [0.01, 6.46, 28.34], [0.01, 4.3, 28.34], [0.01, 4.3, 26.01], [-1.86, 5.38, 25.31], [-1.82, 5.42, 23.19], [0.06, 6.46, 22.55], [-0.01, 4.32, 20.12], [4.35, 0.08, 20.32], [5.62, 3.19, 33.73], [3.75, 2.11, 33.53], [3.74, 2.12, 31.34], [5.61, 1.04, 30.65], [5.62, 3.22, 28.34], [5.62, 1.06, 28.34], [5.62, 1.06, 26.01], [3.75, 2.14, 25.31], [3.75, 2.14, 23.2], [5.6, 3.26, 22.55], [5.54, 1.73, 19.2], [5.24, 3.72, 20.32]], "relaxed_positions_A": [[-0.0, 4.33, 6.59], [2.94, 4.94, 7.49], [1.74, 0.08, 7.49], [6.55, 1.47, 7.49], [3.74, 2.16, 8.07], [1.03, 5.91, 8.83], [-1.89, 4.41, 8.84], [0.87, 2.64, 8.83], [0.0, 0.0, 9.78], [2.82, 0.54, 10.35], [5.61, 2.18, 10.35], [2.79, 3.77, 10.36], [0.0, 4.32, 11.15], [0.94, 1.62, 11.93], [5.61, 0.0, 11.93], [-2.81, 4.86, 11.93], [3.74, 2.16, 12.69], [-0.95, 2.67, 13.44], [1.91, 4.32, 13.44], [-0.96, 5.98, 13.44], [3.74, 6.48, 14.22], [4.67, 3.82, 14.94], [1.84, 2.13, 14.94], [4.72, 0.53, 14.95], [0.0, 4.32, 15.64], [2.76, 4.83, 16.56], [-1.83, 6.46, 16.56], [-0.94, 1.67, 16.56], [3.74, 2.16, 17.1], [0.74, 5.96, 17.96], [-1.79, 4.14, 17.95], [1.05, 2.87, 17.96], [3.75, 6.44, 33.75], [1.88, 5.36, 33.54], [1.87, 5.37, 31.35], [3.74, 4.29, 30.66], [3.75, 6.47, 28.35], [3.75, 4.31, 28.35], [3.75, 4.31, 26.02], [1.88, 5.39, 25.32], [1.88, 5.34, 23.21], [3.75, 6.46, 22.92], [3.23, 3.95, 19.2], [3.75, 6.48, 18.25], [1.88, 3.2, 33.75], [0.01, 2.12, 33.54], [-0.0, 2.13, 31.35], [1.87, 1.05, 30.66], [1.88, 3.23, 28.35], [1.88, 1.07, 28.35], [1.88, 1.07, 26.02], [0.01, 2.15, 25.32], [-0.03, 2.17, 23.2], [1.87, 3.2, 22.54], [2.46, 0.82, 19.2], [1.66, 2.7, 20.32], [0.01, 6.44, 33.75], [-1.86, 5.36, 33.54], [-1.87, 5.37, 31.35], [-0.0, 4.29, 30.66], [0.01, 6.47, 28.35], [0.01, 4.31, 28.35], [0.01, 4.31, 26.02], [-1.86, 5.39, 25.32], [-1.82, 5.4, 23.21], [0.03, 6.47, 22.54], [-0.0, 4.32, 20.06], [4.32, 0.08, 20.32], [5.62, 3.2, 33.75], [3.75, 2.12, 33.54], [3.74, 2.13, 31.35], [5.61, 1.05, 30.66], [5.62, 3.23, 28.35], [5.62, 1.07, 28.35], [5.62, 1.07, 26.02], [3.75, 2.15, 25.32], [3.75, 2.14, 23.22], [5.6, 3.24, 22.54], [5.54, 1.72, 19.2], [5.25, 3.7, 20.32]], "largest_force_eV_per_A": 0.027}, "notes_on_the_results": {"warnings": ["The joined cell has rearranged, moving an atom of S in CuS by 1.9 Å, and another search could end elsewhere.", "The pairs of endings don't all have the same shares of the elements at their interfaces. Between those that differ, the true order depends on the elements' chemical potentials, which the ranking leaves out.", "The comparison with measurements ranked the pairs of endings by their works of separation less the learned potential's costs of cutting their faces, and wasn't repeated with this ranking."]}, "run_times": ["structure search with the learned potential PET-MAD and D3 (80 atoms): 226 s on 16 vCPUs (AMD EPYC).", "r²SCAN+rVV10 relaxation of a slab in our DFT code, 7 runs (32 to 80 atoms): 51 to 695 s each on 16 vCPUs (AMD EPYC, Intel Xeon).", "r²SCAN+rVV10 single point of a slab in our DFT code, 7 runs (32 to 80 atoms): 46 to 247 s each on 16 vCPUs (AMD EPYC, Intel Xeon).", "r²SCAN+rVV10 single points of two or three slabs that differ in their far faces, for the ranking, in our DFT code (12 to 24 atoms): 86 s on 16 vCPUs (Intel Xeon)."]}